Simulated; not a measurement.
{"formula": "CaFeCoC2", "space_group": "I-4m2", "property": "Bader charges", "method": {"name": "r²SCAN, with Bader's analysis of the density", "program": "our DFT code", "known_error": "In our tests on over 100 crystals, our DFT code's and VASP's mean charges of an element differed by 0.01 e in the median, and by about 0.3 e at most, in perchlorates, where our DFT code's match a calculation with all the electrons."}, "notes": ["A Bader charge is not an oxidation state: in a salt it's usually smaller, and in an alloy it also counts how the atoms share the space.", "Our own script averages the atoms' charges, and gives any maximum of the density on a bond between two like atoms of a non-metal or metalloid to those atoms.", "Electrons between the atoms, as in an electride, count as an atom's unless the density has a maximum there.", "The remaining notes are on the crystal's structure and ground state.", "r²SCAN puts the magnetic metals Cr, Fe and Co too low in energy beside many of their compounds, so one that has been made can seem unstable, most of all where that element is among its competing phases."], "values": {"mean_charges_e": {"Ca": 1.42, "Fe": 0.6, "Co": 0.41, "C": -1.21}, "mean_basin_volumes_Å3": {"Ca": 12.8, "Fe": 9.6, "Co": 9.8, "C": 12.7}}, "structure": {"cell": {"a": 3.397, "c": 9.965}, "sites": [["Ca", "2a", 0, 0, 0], ["Fe", "2c", 0, 0.5, 0.25], ["Co", "2d", 0, 0.5, 0.75], ["C", "4e", 0, 0, 0.3359]], "relaxed_in": "r²SCAN", "starting_structure": "a calculated one from the Alexandria database"}, "ground_state": {"method": "r²SCAN", "program": "our DFT code", "energy_above_hull_meV_per_atom": 213, "magnetic_order": "none"}, "run_times": {"this_property": ["Our DFT code, r²SCAN single point with Bader charges (5 atoms, 1,600 k-points): 15 s on 4 vCPUs (AMD EPYC)."]}}